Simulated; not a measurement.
{"series": "CH3C(CH)NC*, on the clean faces of conductors", "what_changes": "the face", "about": "These values are gathered from the members' own records, and the series may have further members that aren't given here. A pair of members is compared in the methods that have both. The methods disagree on it if two put it in opposite orders, each by more than any stated margin, and it's otherwise too close to tell if one is within that margin. Signs are counted likewise. A percentage is null where the mean size is within the margin. Agreement between methods doesn't show that they're right.", "quantities": [{"quantity": "the energy of 4 CH4(g) + NH3(g) → CH3C(CH)NC* + 7.5 H2(g), in eV", "methods_and_checks": ["Plane-wave PAW DFT. rev-vdW-DF2 made the structures and vibrations, from starts that learned potentials proposed, and r²SCAN+rVV10, optB88-vdW and RPBE are single points on those structures. optB88-vdW is close kin to rev-vdW-DF2, so their agreement shows little, and RPBE has no dispersion, so it binds large fragments too weakly. A star marks what is adsorbed. Each fragment is alone in its cell on a clean face, where a film that grows is crowded and rough. Energies are electronic, with no zero-point energy unless they say so. Against 9 binding energies of H, O and small molecules on Ru, Rh and Ir, derived from measurements, the mean absolute error was 0.33 eV (29% of the mean size) in rev-vdW-DF2, 0.49 (43%) in r²SCAN+rVV10, 0.33 (29%) in optB88-vdW and 0.29 (25%) in RPBE. In rev-vdW-DF2, all of them were too strong. RPBE's error is mostly that of NH₃ and two alkanes, which it binds too weakly or not at all. In rev-vdW-DF2, 7 differences between them of over 0.2 eV (0.61 on average) were 25% off, and 100% had the right sign. So rev-vdW-DF2 missed our pass mark (0.2 eV and 25%, with differences under 50% off and 85% right in sign). Trends between faces are barely tested. No measured case had a halogen, a precursor or a large ligand, or was on Mo or a compound."], "members": [{"member": "CoSi(100)", "rev-vdW-DF2": 4.7, "r²SCAN+rVV10": 5.26, "optB88-vdW": 4.62, "RPBE": 6.18}, {"member": "Ni(111)", "rev-vdW-DF2": 4.7, "r²SCAN+rVV10": 5.31, "optB88-vdW": 4.73, "RPBE": 6.32}, {"member": "NiSi(111)", "note": "It moves an atom of the slab by 0.77 Å, so it doesn't simply lie on the face as that was cut.", "rev-vdW-DF2": 4.71, "r²SCAN+rVV10": 5.15, "optB88-vdW": 4.7, "RPBE": 6.39}], "agreement": {"margin": 0.05, "all methods but RPBE": {"on_each_member's_sign": {"agree": 3, "disagree": 0}, "on_each_pair's_order": {"agree": 0, "disagree": 1, "too_close_to_tell": 2}}, "all methods": {"on_each_member's_sign": {"agree": 3, "disagree": 0}, "on_each_pair's_order": {"agree": 0, "disagree": 2, "too_close_to_tell": 1}}, "r²SCAN+rVV10 against rev-vdW-DF2": {"on_each_member's_sign": {"agree": 3, "disagree": 0}, "on_each_pair's_order": {"agree": 0, "disagree": 0, "too_close_to_tell": 3}, "mean_difference": 0.537, "mean_absolute_difference_as_percent_of_the_mean_size": 11.4, "mean_absolute_difference_in_changes_between_members_as_percent_of_their_mean_size": null}, "optB88-vdW against rev-vdW-DF2": {"on_each_member's_sign": {"agree": 3, "disagree": 0}, "on_each_pair's_order": {"agree": 0, "disagree": 0, "too_close_to_tell": 3}, "mean_difference": -0.02, "mean_absolute_difference_as_percent_of_the_mean_size": 0.9, "mean_absolute_difference_in_changes_between_members_as_percent_of_their_mean_size": null}, "RPBE against rev-vdW-DF2": {"on_each_member's_sign": {"agree": 3, "disagree": 0}, "on_each_pair's_order": {"agree": 0, "disagree": 0, "too_close_to_tell": 3}, "mean_difference": 1.59, "mean_absolute_difference_as_percent_of_the_mean_size": 33.9, "mean_absolute_difference_in_changes_between_members_as_percent_of_their_mean_size": null}}}]}